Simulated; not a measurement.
{"formula": "Ga4AsP3", "space_group": "P-43m", "property": "point defect", "of": {"defect": "P vacancy"}, "method": {"name": "r²SCAN supercell at one k-point, searched from several starting structures in PBEsol, corrected for its size, and set against HSE06's band edges", "program": "VASP 6.6.1, with our DFT code for the band edges and the permittivity, and pydefect 0.10.1 for the correction", "known_error": "Seven anion vacancies' levels were 0.6 eV from measured ones on average; formation energies were 0.5 eV off for Schottky and Frenkel pairs, nearly all in halides, and a like calculation of neutral oxygen vacancies was 0.8 eV off."}, "notes": ["The remaining notes are on the crystal's structure and ground state.", "The gap in r²SCAN is typically 20 to 30% too narrow, by our tests."], "caution": "Some of these results are doubtful; see the notes after them.", "values": {"host_band_gap_eV": 1.94, "stable_charges": [3, 1, -1], "transition_levels": [{"charges": "+3/+1", "above_valence_band_eV": 0.07, "below_conduction_band_eV": 1.87}, {"charges": "+1/-1", "above_valence_band_eV": 0.76, "below_conduction_band_eV": 1.18}], "formation_energy_with_fermi_level_at_valence_band_top_eV": {"+3": 1.77, "+2": 1.99, "+1": 1.9, "0": 2.84, "-1": 3.43, "-2": 5.44, "-3": 7.36}, "formation_energy_with_fermi_level_in_mid_gap_eV": 2.46, "growth_for_these_energies": {"favours_the_defect": "most", "chemical_potentials_from_elements_at_0_K_eV": {"P": -1.05}, "in_equilibrium_with": ["the phases into which the crystal would decompose, in its place", "elemental Ga", "solid GaAs from the Materials Project"]}, "opposite_growth": {"chemical_potentials_from_elements_at_0_K_eV": {"P": -0.14}, "in_equilibrium_with": ["the phases into which the crystal would decompose, in its place", "elemental As", "solid GaP from the Materials Project"], "adds_to_formation_energy_eV": 0.91}, "capture_of_a_carrier": {"charge_before": 1, "captures": "electron", "zero_phonon_line_eV": 1.0, "relaxation_energy_eV": 0.4, "mean_phonon_energy_meV": 15, "huang_rhys_factor": 26.8, "classical_barrier_to_nonradiative_capture_eV": 0.22, "emission_peak_if_radiative_eV": 0.6, "emission_width_at_300_K_eV": 0.34}}, "structure": {"cell": {"a": 5.505}, "sites": [["Ga", "4e", 0.2542, 0.2542, 0.2542], ["As", "1a", 0, 0, 0], ["P", "3c", 0, 0.5, 0.5]], "relaxed_in": "r²SCAN", "starting_structure": "an ordered model of a disordered alloy, made by putting other elements into a structure from the Materials Project or the Crystallography Open Database and relaxing it with the learned potential PET-OMat"}, "ground_state": {"method": "r²SCAN", "program": "our DFT code", "energy_above_hull_meV_per_atom": 6, "magnetic_order": "none"}, "notes_on_the_results": {"notes": ["Charges from +3 to −3 were calculated, in a supercell of 48 atoms whose images lie 9.5 Å apart. There, at one mean-value k-point, away from Γ, VASP relaxed 19 defect structures with PBEsol, and then, with r²SCAN, the best at each charge that the defect held. A relaxation stops, often at its first step in the second functional, once it is predicted to gain under 4 meV more in the first or 8 meV in the second, and that gain is counted. One that runs out of steps may have up to 50 meV left. The size correction (after Kumagai and Oba) uses a static permittivity of 11.8.", "Aligned by the mean electrostatic potential, HSE06's valence-band top lies 0.23 eV below r²SCAN's, and its conduction-band bottom 0.14 eV above r²SCAN's, whose gap is 1.58 eV with the supercell's settings. Unless it is said below, a deep level stays put while those edges move, so its depth changes by that edge's shift.", "The level (+3/+1) takes more than one electron at once (negative U), and there the charge +2 lies 0.15 eV higher. The level (+1/−1) takes more than one electron at once (negative U), and there the charge 0 lies 0.18 eV higher.", "At a charge of +3, its 4 nearest Ga (at first 2.37 Å away) move about 0.55 Å outwards. At a charge of +1, its 4 nearest Ga (at first 2.37 Å away) move by up to 0.5 Å outwards and 0.4 Å inwards. At a charge of −1, its 4 nearest Ga (at first 2.37 Å away) move about 0.3 Å inwards.", "These energies put the crystal 6 meV per atom above its competing phases of other formulas, which is within the functional's error, so it is taken as level with them, which narrows the chemical potentials' range or fixes them.", "At a charge of +1 the defect can capture an electron from the conduction-band bottom, which frees 1.00 eV. The atoms then move, by 6.7 amu^½ Å in mass-weighted distance, and give 0.40 eV to phonons, so the emission peaks at 0.60 eV. Of that relaxation, 0.03 eV is the correction for the cell's size, mostly for the ions' polarisation beyond it. The motion and its forces are only those within the cell. By the forces that set off that motion, the phonons' mean energy is 15 meV, and so the Huang–Rhys factor is 27. That makes the band 0.18 eV wide at half its height in the cold, and 0.34 eV at 300 K. The two states' parabolas cross 0.22 eV up, which is the classical barrier to capture without light. Any error in HSE06's gap passes into these energies. This capture is at the level (+1/0), 0.94 eV above the valence-band top and 1.00 eV below the conduction-band bottom. That isn't among the levels above, since the state at a charge of 0 misses being stable by 0.18 eV where it comes nearest. In that state, with one unpaired electron and 39% of the atoms' spin on two Ga, its 4 nearest Ga (at first 2.37 Å away) move by up to 0.3 Å inwards. Stiff modes rule the phonons' mean energy, so the Huang–Rhys factor is a lower bound. In our tests in GaN, this method's emission peaks were 0.15 to 0.9 eV too low.", "That near the valence-band top, and at so high a charge, (+3/+1) may not lie in the gap at all, given the error of the correction for the cell's size.", "The size correction reaches 1.8 eV, so the energy at a charge of −3 is less sure. The level (+3/+1) lies inside r²SCAN's own valence band, and would leave the gap if it moved with that edge to HSE06's."]}, "run_times": {"this_property": ["Our DFT code, r²SCAN single point (8 atoms, 54 k-points): 8 s on 4 vCPUs (AMD EPYC).", "Our DFT code, HSE06 single point with band energies (8 atoms, 54 k-points, bands at 1 k-point): 14 s on 16 vCPUs (AMD EPYC).", "Our DFT code, r²SCAN single point with band energies (8 atoms, 108 k-points, bands at 4 k-points): 9 s on 4 vCPUs (AMD EPYC).", "Our DFT code, r²SCAN DFPT Γ-point phonons, permittivity and Born charges with their ground state (8 atoms, 5×5×5 k-mesh, 7×7×7 k-mesh for the density and further k-points of its own for the field's response): 32 s on 16 vCPUs (AMD EPYC).", "pydefect, finite-size charge corrections, 23 runs: 1 to 3 s each on 4 vCPUs (AMD EPYC), summing to 51 s.", "Its runs, timed or not, include those on the perfect crystal, and any on an element, but not those behind its hull of competing phases."]}}